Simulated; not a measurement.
{"formula": "BAs", "crystal": "BAs", "space_group": "F-43m", "property": "how much a point defect lowers the lattice thermal conductivity", "of": {"defect": "S on As's site", "site": "4c (0.25, 0.25, 0.25)", "charge": 0, "unpaired_electrons": 1, "guest's_distance_from_that_site_in_r²SCAN_Å": 0.2, "masses_amu": {"S": 32.1, "As": 74.9}, "1e20_per_cm3_as_percent_of_the_atoms": 0.14}, "series": ["Defects on As's site in BAs, at a charge of 0, as scatterers of heat", "S on As's site in BAs, at each charge, as a scatterer of heat", "S on As's site in different crystals, at a charge of 0, as a scatterer of heat"], "method": {"programs": "VASP 6.6.1 for the forces, phono3py 4.13 for three-phonon scattering and the Boltzmann equation, FourPhonon 1.3 for four-phonon scattering, and our own scripts for the sum over the three lowest branches, isotope scattering (by Tamura's formula), relaxations, force constants and T-matrix", "steps": ["The defect's spin and starting structure were taken from a separate search of ours in VASP, among several structures. By that search's energies in r²SCAN, set against HSE06's band edges, this is its stable charge for Fermi levels from 1.62 to 1.83 eV above the valence-band top, in a gap of 1.83 eV.", "It was relaxed in r²SCAN in supercells of 64 and 216 sites, and from r²SCAN's structure in HSE06 and in PBEsol in 64, each at that method's own lattice constants, with its spin held. Since one k-point can distort a defect in the small supercell, r²SCAN relaxed it there with 4 symmetric ones, and the force that one alone then leaves was taken out of the other two methods' first relaxations. Its distances and stretching constants are given for the large supercell in r²SCAN, and for the small one in the other two. ", "In each of those, force constants were calculated for the guest and its first neighbours, and for any far-moved or spin-bearing atoms and their neighbours, by moves of ±0.02 Å, with symmetry used for equivalent atoms. In r²SCAN's small supercell that was done for the nearest 17 atoms, out to about the second neighbours, and every method takes the outer ones' part from there. HSE06 and PBEsol take the change from the small supercell to the large one from r²SCAN. Further out, to about 9 Å, the change in the force constants comes from the defect's strain and the pure crystal's third-order constants.", "Each phonon's rate of scattering is the T-matrix's, which holds to all orders for one defect in an endless crystal (after Mingo and others, 2010). It's averaged over the defect's orientations, multiplied by the concentration, and added to the phonon's other rates. A rate that is given for a frequency is a weighted mean over the phonons within about 12% of it, each scaled to it as the fourth power (or within about 20% and as the square, for the pure crystal's). So near a sharp resonance it can be far from the rate at that very frequency. Mass and bonds interfere, so their separate parts don't add up to the whole. A resonance here is a frequency at which one scattering channel's phase shift rises through an odd multiple of π/2, where that channel scatters as strongly as it can. It may be sharp or very broad, and is counted only if the shift goes on by at least 0.1π before it falls back. The shifts are found with the crystal's spectrum smoothed over about 0.2% of its highest frequency, so a resonance that needs a sharper feature of that spectrum, such as a flat band's edge, isn't counted. In 200 tests on coarser grids of frequencies and wavevectors, 96% gave the same result within 3%. In the others the lowest resonance moved by up to 60%, or was found on only one grid.", "The pure crystal was relaxed in each method, at 0 K and with no thermal expansion. HSE06's was relaxed in r²SCAN with the hybrid's change in the forces and stress added, as found in a supercell of 64 atoms.", "Its harmonic force constants come from moving each atom by ±0.02 Å, in r²SCAN in a supercell of 216 atoms. HSE06's and PBEsol's are those, plus the method's own difference from r²SCAN in 64 atoms. Each supercell has one k-point, away from Γ, and a cutoff of 420 eV. The dipoles' long-range part has VASP's Born charges in PBEsol, and the electronic permittivity in r²SCAN from our DFT code.", "Its third- and fourth-order constants were fitted to the forces in small, randomly shaken supercells, in r²SCAN and in PBEsol. HSE06 has no fit of its own. It takes r²SCAN's, with the third order multiplied by 1.04, the ratio of the two methods' cubic forces in one shaken supercell.", "The conductivity is the lattice's alone, with three-phonon, four-phonon and natural isotope scattering, and is a mean over directions unless one is named. Relaxation times were summed over a mesh of 29,791 wavevectors, except in the three lowest branches, which our own script summed over 6,000 distinct ones that crowd towards Γ. There the three- and four-phonon rates are interpolated, with the three-phonon ones near Γ calculated on meshes two and four times as fine. For longer waves than were calculated, both are taken to fall as the square of the frequency. What the full solution of the Boltzmann equation adds to the relaxation times' result was taken from a mesh of 9,261 wavevectors, and the tunnelling between branches was added."], "known_error": "This method missed our pass mark against measurements at 300 K. For 11 impurities that give few free carriers, r²SCAN's added thermal resistivity is typically off by a factor of 1.6, either way, where the mark was 1.5. The worst three are off by 2.5 to 3, and the conductivity itself typically by 22%. Of 21 pairs of their samples that differ clearly, 15 are in the right order. A twelfth impurity gave no result. The change in the force constants is cut off beyond the nearest atoms, in every method alike. Against r²SCAN's own forces for a frozen sound wave, on ten dopants, that put the bonds' part of the scattering off by about 10% in the middle of the acoustic band, and by a typical factor of 1.5 (2.7 at worst) at the lowest frequencies tested, either way. Against published calculations of 12 defects, r²SCAN's added resistivity is within 40% for nine. For three shallow dopants it's about two to four times smaller than theirs, which we haven't explained."}, "results": {"r²SCAN": {"mean_conductivity_at_300_K_W_per_m_K": {"pure": 1450, "1e17 per cm³": 1420, "1e18 per cm³": 1260, "1e19 per cm³": 626, "1e20 per cm³": 163, "1e21 per cm³": 50.5}, "defects_per_cm3_that_lower_it_by": {"a tenth": 7.4e+17, "half": 7.4e+18}, "with_1e20_defects_per_cm3": {"fall_at_300_K_percent": 89, "added_thermal_resistivity_at_300_K_m_K_per_kW": 5.5, "conductivity_at_300_K_with_part_of_the_scattering_W_per_m_K": {"the change of mass alone": 261, "the change of the bonds alone": 166}, "other_conductivities_W_per_m_K": {"at 200 K": {"pure": 2620, "with_defects": 215}, "at 400 K": {"pure": 882, "with_defects": 138}, "at 600 K": {"pure": 435, "with_defects": 112}, "with boundaries that limit free paths to 20 nm, at 300 K": {"pure": 24.7, "with_defects": 19.5}, "with boundaries that limit free paths to 100 nm, at 300 K": {"pure": 111, "with_defects": 53.4}, "with boundaries that limit free paths to 1000 nm, at 300 K": {"pure": 617, "with_defects": 105}}, "below_which_half_of_the_heat_is_carried_by_relaxation_times_at_300_K": {"frequency_THz": {"pure": 5.7}, "free_path_nm": {"pure": 870}}, "mean_scattering_rates_of_phonons_at_300_K_per_ns": {"1.5 THz": {"by_their_mass_alone": 0.07, "in_the_pure_crystal": 3.8}, "2 THz": {"by_their_mass_alone": 0.22, "in_the_pure_crystal": 7.9}, "3 THz": {"by_their_mass_alone": 1.2, "in_the_pure_crystal": 8.1}, "4 THz": {"by_their_mass_alone": 4.4, "in_the_pure_crystal": 4.7}, "6 THz": {"by_their_mass_alone": 31, "in_the_pure_crystal": 3.8}, "8 THz": {"in_the_pure_crystal": 9.2}}}, "lowest_resonance": "none up to 8.8 THz, below which over 90% of the pure crystal's heat is carried", "the_guest's_neighbours": [{"to": "3 B", "distance_Å": 1.96, "stretching_constant_eV_per_Å2": 5.8}, {"to": "1 B", "distance_Å": 2.58, "stretching_constant_eV_per_Å2": 0.6}], "As's_neighbours_in_the_pure_crystal": [{"to": "4 B", "distance_Å": 2.07, "stretching_constant_eV_per_Å2": 8.2}], "principal_stiffnesses_against_moving_that_atom_alone_eV_per_Å2": {"S": [9.2, 16.5, 16.5], "As in the pure crystal": [20.2, 20.2, 20.2]}}, "HSE06": {"mean_conductivity_at_300_K_W_per_m_K": {"pure": 1620, "1e17 per cm³": 1590, "1e18 per cm³": 1380, "1e19 per cm³": 645, "1e20 per cm³": 165, "1e21 per cm³": 51.4}, "defects_per_cm3_that_lower_it_by": {"a tenth": 6.3e+17, "half": 6.3e+18}, "with_1e20_defects_per_cm3": {"fall_at_300_K_percent": 90, "added_thermal_resistivity_at_300_K_m_K_per_kW": 5.4, "conductivity_at_300_K_with_part_of_the_scattering_W_per_m_K": {"the change of mass alone": 277, "the change of the bonds alone": 169}, "other_conductivities_W_per_m_K": {"at 200 K": {"pure": 2810, "with_defects": 222}, "at 400 K": {"pure": 1010, "with_defects": 140}, "at 600 K": {"pure": 505, "with_defects": 114}, "with boundaries that limit free paths to 20 nm, at 300 K": {"pure": 25.3, "with_defects": 19.8}, "with boundaries that limit free paths to 100 nm, at 300 K": {"pure": 114, "with_defects": 53.6}, "with boundaries that limit free paths to 1000 nm, at 300 K": {"pure": 657, "with_defects": 104}}, "below_which_half_of_the_heat_is_carried_by_relaxation_times_at_300_K": {"frequency_THz": {"pure": 5.8}, "free_path_nm": {"pure": 960}}, "mean_scattering_rates_of_phonons_at_300_K_per_ns": {"1.5 THz": {"by_their_mass_alone": 0.067, "in_the_pure_crystal": 3.2}, "2 THz": {"by_their_mass_alone": 0.21, "in_the_pure_crystal": 6.8}, "3 THz": {"in_the_pure_crystal": 7.6}, "4 THz": {"by_their_mass_alone": 4.1, "in_the_pure_crystal": 4.7}, "6 THz": {"by_their_mass_alone": 29, "in_the_pure_crystal": 3.5}, "8 THz": {"in_the_pure_crystal": 8.4}}}, "lowest_resonance": "none up to 8.9 THz, below which over 90% of the pure crystal's heat is carried", "the_guest's_neighbours": [{"to": "3 B", "distance_Å": 1.95, "stretching_constant_eV_per_Å2": 6.6}, {"to": "1 B", "distance_Å": 2.55, "stretching_constant_eV_per_Å2": 0.3}], "As's_neighbours_in_the_pure_crystal": [{"to": "4 B", "distance_Å": 2.06, "stretching_constant_eV_per_Å2": 8.9}], "principal_stiffnesses_against_moving_that_atom_alone_eV_per_Å2": {"S": [9.3, 17.8, 17.8], "As in the pure crystal": [21.1, 21.1, 21.1]}}, "PBEsol": {"mean_conductivity_at_300_K_W_per_m_K": {"pure": 1250, "1e17 per cm³": 1230, "1e18 per cm³": 1080, "1e19 per cm³": 541, "1e20 per cm³": 148, "1e21 per cm³": 46.1}, "defects_per_cm3_that_lower_it_by": {"a tenth": 7.3e+17, "half": 7.4e+18}, "with_1e20_defects_per_cm3": {"fall_at_300_K_percent": 88, "added_thermal_resistivity_at_300_K_m_K_per_kW": 5.9, "conductivity_at_300_K_with_part_of_the_scattering_W_per_m_K": {"the change of mass alone": 255, "the change of the bonds alone": 186}, "other_conductivities_W_per_m_K": {"at 200 K": {"pure": 2250, "with_defects": 201}, "at 400 K": {"pure": 770, "with_defects": 124}, "at 600 K": {"pure": 382, "with_defects": 99.2}, "with boundaries that limit free paths to 20 nm, at 300 K": {"pure": 24.3, "with_defects": 18.5}, "with boundaries that limit free paths to 100 nm, at 300 K": {"pure": 108, "with_defects": 48.2}, "with boundaries that limit free paths to 1000 nm, at 300 K": {"pure": 569, "with_defects": 91.6}}, "below_which_half_of_the_heat_is_carried_by_relaxation_times_at_300_K": {"frequency_THz": {"pure": 5.4}, "free_path_nm": {"pure": 840}}, "mean_scattering_rates_of_phonons_at_300_K_per_ns": {"1.5 THz": {"by_their_mass_alone": 0.078, "in_the_pure_crystal": 3.5}, "2 THz": {"by_their_mass_alone": 0.25, "in_the_pure_crystal": 7.3}, "3 THz": {"by_their_mass_alone": 1.3}, "4 THz": {"by_their_mass_alone": 5.7, "in_the_pure_crystal": 4.9}, "6 THz": {"in_the_pure_crystal": 4.0}, "8 THz": {"by_their_mass_alone": 44, "in_the_pure_crystal": 11}}}, "lowest_resonance": "none up to 8.4 THz, below which over 90% of the pure crystal's heat is carried", "the_guest's_neighbours": [{"to": "4 B", "distance_Å": 2.03, "stretching_constant_eV_per_Å2": 2.0}], "As's_neighbours_in_the_pure_crystal": [{"to": "4 B", "distance_Å": 2.07, "stretching_constant_eV_per_Å2": 8.4}], "principal_stiffnesses_against_moving_that_atom_alone_eV_per_Å2": {"S": [12.4, 12.4, 12.5], "As in the pure crystal": [19.5, 19.5, 19.5]}}}, "structure": {"host": {"cell_in_Å": {"r²SCAN": {"a": 4.787}, "HSE06": {"a": 4.768}, "PBEsol": {"a": 4.778}}, "sites_in_r²SCAN": [["B", "4a", 0.0, 0.0, 0.0], ["As", "4c", 0.25, 0.25, 0.25]], "starting_structure": "a measured one from the Crystallography Open Database"}, "the_guest's_place_in_r²SCAN_as_fractions_of_the_cell": [0.273, 0.273, 0.275], "nearby_atoms_in_r²SCAN_in_Å_from_the_guest_with_x_along_a_and_y_in_the_plane_of_a_and_b": [["S", 0.0, 0.0, 0.0], ["B", 1.08, 1.08, -1.23], ["B", 1.09, -1.22, 1.08], ["B", -1.22, 1.09, 1.08], ["B", -1.48, -1.48, -1.5], ["As", 2.3, 2.3, -0.1], ["As", 2.3, -0.09, 2.29], ["As", -0.09, 2.3, 2.29], ["As", -0.12, -2.48, 2.25], ["As", 2.25, -2.48, -0.13], ["As", -2.48, 2.25, -0.13], ["As", -2.48, -0.12, 2.25], ["As", -0.12, 2.25, -2.49], ["As", 2.25, -0.12, -2.49], ["As", -2.53, -2.53, -0.14], ["As", -2.53, -0.13, -2.54], ["As", -0.13, -2.53, -2.54]]}, "notes": {"on all the methods": ["These values are for this defect alone, spread at random, with no clusters or precipitates. The higher concentrations may be far more than the crystal can dissolve.", "Scattering by the defect's spin, or by its hopping between equivalent distortions, is left out.", "Spin–orbit coupling is left out.", "In r²SCAN, the added resistivity at 1e20 per cm³ changes by 3.7% without the finest mesh of wavevectors, by relaxation times, and by 1.5% if the second neighbours' own force constants come from the strain alone.", "In the small supercell, one k-point leaves a force of up to 0.20 eV/Å in r²SCAN on the structure that was relaxed with several. So the defect feels its periodic images strongly there, and the other methods' differences from r²SCAN are less sure.", "The pure crystal's own force constants and scattering rates were calculated once beforehand, in 80 core-hours, which the runs below leave out."], "on HSE06": ["Force constants that should be equal differ from their mean by up to 0.62 eV/Å², or 3.2% of a host atom's stiffness, so they are rough."], "on PBEsol": ["Force constants that should be equal differ from their mean by up to 0.87 eV/Å², or 4.8% of a host atom's stiffness, so they are rough.", "Its highest filled level lies only 0.14 eV below the lowest empty one of that spin. The force constants are sensitive to that gap, and phonons may also scatter by exciting the electrons, which is left out.", "Relaxed with one k-point, it left r²SCAN's structure. So it was relaxed again with 4 symmetric ones, from both structures. The lower result is used, or that from r²SCAN's if they lie within 3 meV. That structure still differs from r²SCAN's."]}, "run_times": ["r²SCAN relaxation in VASP, 4 runs (64 to 216 atoms): 81 to 805 s each on 32 vCPUs (AMD EPYC, Intel Xeon).", "r²SCAN relaxation in VASP (64 atoms): 53 s on 16 vCPUs (Intel Xeon).", "r²SCAN force constants in VASP, 3 runs (64 atoms): 439 to 2,111 s each on 16 vCPUs (AMD EPYC, Intel Xeon).", "the change in the force constants, and the supercell's stability, 9 runs: 1 to 3 s each on 4 vCPUs (AMD EPYC, Intel Xeon).", "r²SCAN force constants in VASP, 4 runs (216 atoms): 1,016 to 1,403 s each on 32 vCPUs (AMD EPYC, Intel Xeon).", "the T-matrix, and the Boltzmann equation in phono3py, 3 runs: 280 to 446 s each on 16 vCPUs (AMD EPYC, Intel Xeon).", "the scattering's phase shifts, for any resonances, 3 runs: 86 to 122 s each on 16 vCPUs (AMD EPYC, Intel Xeon).", "HSE06 relaxation in VASP (64 atoms): 764 s on 16 vCPUs (AMD EPYC).", "HSE06 single point, with the orbitals' phases, in VASP (64 atoms): 270 s on 16 vCPUs (Intel Xeon).", "HSE06 force constants in VASP, 4 runs (64 atoms): 1,171 to 2,251 s each on 16 vCPUs (AMD EPYC, Intel Xeon).", "PBEsol relaxation in VASP, 3 runs (64 atoms): 30 to 473 s each on 16 vCPUs (AMD EPYC, Intel Xeon).", "PBEsol force constants in VASP, 4 runs (64 atoms): 191 to 459 s each on 16 vCPUs (AMD EPYC, Intel Xeon).", "PBEsol relaxation in VASP, 2 runs (64 atoms): 157 to 481 s each on 32 vCPUs (Intel Xeon)."]}